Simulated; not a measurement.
{"material": "amorphous Hf₀.₇B₀.₃O₁.₈₅ on GaP", "family": "amorphous insulators on silicon, germanium and other cubic channels", "design": {"channel": "GaP", "host": "Hf", "guest": "B", "share": 0.3, "nitrogen": 0}, "what": "one periodic stack of amorphous Hf₀.₇B₀.₃O₁.₈₅ and GaP(001), with two interfaces", "formula": "Ga48Hf28B12O86P40", "method": "A stack is periodic, with two abrupt interfaces on GaP(001), and has no native oxide, interlayer, hydrogen or fixed charge. Both of the channel's faces end in Ga. The insulator has just enough extra anions to take the electrons of the faces' cut bonds. The insulator was melted and quenched between the faces by the learned potential PET-MAD, with every mass set to 25 u, under restraints that keep the channel whole, its back bonds free of anions, the anions apart and the film unpolarised. Then r²SCAN relaxed it for up to about eight steps at one k-point, with the channel's inner planes held, and lined up the two sides by the potentials at their atoms. The insulator's edges are medians over 6 cells of the glass alone, which PET-MAD quenched and r²SCAN relaxed. They are from PBE0 with 1/ε∞ of exact exchange, in one snapshot of PET-MAD's zero-point and 300 K vibrations. The channel's edges are HSE06's at r²SCAN's lattice, with the valence edge raised as spin–orbit coupling raises r²SCAN's. The code is our DFT code, but for the channel's lattice and spin–orbit shift and the glass's ε∞, which are VASP's.", "check_against_measurements": {"summary": "This method failed its check, against internal photoemission from one group on 12 channels and photoemission from seven groups on silicon. Between channels, a change in the insulator's conduction edge over the channel's valence edge was 0.68 eV off (root mean square), where 0.5 was allowed and predicting no change gives 0.70. A change of insulator was 0.69 eV off for electrons, against 0.64, and 0.87 for holes, against 0.92. Without silica, both were about twice as far off as predicting no change. Against internal photoemission, the conduction edges of insulators other than silica lay 0.5 eV too low on silicon, on average, and 0.5 eV too high on germanium. Barriers for holes were 0.7 eV too high on average, and Al₂O₃'s and HfO₂'s on silicon 0.9 to 2.3 eV too high. Nine of the alloy channels weren't compared, SiGe among them. The channel's gap, which the barrier for electrons subtracts, is unchecked, as are the density, the permittivity and the bonds.", "properties": {}}, "caveats": ["The potential feels no long-range field, and it sets where the ions near the interface end up, and so the interface's dipole. Melting eight pairs again in r²SCAN moved their mean barriers by up to 0.7 eV, and the standard errors leave that out.", "A stack has a gap if r²SCAN gives it over 0.3 eV at its one k-point. The others are averaged in, and the mean is unsound if they are the majority.", "By our own rule, a cell is partly crystallised if its cations' strongest Bragg peak is over half a perfect crystal's. Glassy ones have 0.15 to 0.4 of it, and some lie between.", "The hybrid's gaps of these glasses can miss those of real films by about 2 eV either way. Silica's is 9.9 eV against a measured 8.9 (Afanas'ev and Stesmans, 2000)."], "this_stack": {"electron_barrier_ev": 2.081, "hole_barrier_ev": 2.494, "r2scan_gap_at_one_k_point_ev": 2.401}, "mean_of_all_stacks": {"electron_barrier_ev": 1.856, "hole_barrier_ev": 2.72, "percent_with_a_gap": 100.0}, "partly_crystallised": false, "strongest_bragg_peak_of_the_cations": 0.396, "mean_atom_of_the_channel_faces": {"bonds_to_insulator_anions": 2.0, "bonds_to_insulator_cations": 0.0, "bonds_along_the_face": 0.0, "share_with_under_four_bonds": 0.0}, "largest_force_left_ev_angstrom": 0.127, "quench_ps": 13.8, "structure_from_learned_potential": {"lattice_angstrom": [[10.9, 0.0, 0.0], [0.0, 10.9, 0.0], [0.0, 0.0, 29.162]], "sites_fractional": [["Ga", 0.0082, 0.9944, 0.4614], ["Ga", 0.2755, 0.2794, 0.4747], ["Ga", 0.0064, 0.5199, 0.4775], ["Ga", 0.2408, 0.7354, 0.4606], ["Ga", 0.494, 0.0026, 0.4601], ["Ga", 0.7364, 0.2194, 0.4628], ["Ga", 0.5104, 0.5025, 0.468], ["Ga", 0.7116, 0.7268, 0.4777], ["P", 0.1219, 0.3785, 0.4285], ["P", 0.3646, 0.1336, 0.4218], ["P", 0.1269, 0.868, 0.416], ["P", 0.3815, 0.6202, 0.4198], ["P", 0.629, 0.3718, 0.4218], ["P", 0.8799, 0.1214, 0.4181], ["P", 0.62, 0.8633, 0.4226], ["P", 0.8654, 0.6264, 0.429], ["Ga", 0.0039, 0.2543, 0.3756], ["Ga", 0.2485, 0.0016, 0.3732], ["Ga", 0.9928, 0.7435, 0.3749], ["Ga", 0.246, 0.4965, 0.3759], ["Ga", 0.4993, 0.25, 0.3743], ["Ga", 0.7484, 0.9954, 0.3746], ["Ga", 0.4988, 0.7475, 0.3728], ["Ga", 0.7529, 0.5006, 0.3761], ["P", 0.125, 0.125, 0.3271], ["P", 0.375, 0.375, 0.3271], ["P", 0.125, 0.625, 0.3271], ["P", 0.375, 0.875, 0.3271], ["P", 0.625, 0.125, 0.3271], ["P", 0.875, 0.375, 0.3271], ["P", 0.625, 0.625, 0.3271], ["P", 0.875, 0.875, 0.3271], ["Ga", 0.0, 0.0, 0.2803], ["Ga", 0.25, 0.25, 0.2803], ["Ga", 0.0, 0.5, 0.2803], ["Ga", 0.25, 0.75, 0.2803], ["Ga", 0.5, 0.0, 0.2803], ["Ga", 0.75, 0.25, 0.2803], ["Ga", 0.5, 0.5, 0.2803], ["Ga", 0.75, 0.75, 0.2803], ["P", 0.125, 0.375, 0.2336], ["P", 0.375, 0.125, 0.2336], ["P", 0.125, 0.875, 0.2336], ["P", 0.375, 0.625, 0.2336], ["P", 0.625, 0.375, 0.2336], ["P", 0.875, 0.125, 0.2336], ["P", 0.625, 0.875, 0.2336], ["P", 0.875, 0.625, 0.2336], ["Ga", 0.0, 0.25, 0.1869], ["Ga", 0.25, 0.0, 0.1869], ["Ga", 0.0, 0.75, 0.1869], ["Ga", 0.25, 0.5, 0.1869], ["Ga", 0.5, 0.25, 0.1869], ["Ga", 0.75, 0.0, 0.1869], ["Ga", 0.5, 0.75, 0.1869], ["Ga", 0.75, 0.5, 0.1869], ["P", 0.125, 0.125, 0.1402], ["P", 0.375, 0.375, 0.1402], ["P", 0.125, 0.625, 0.1402], ["P", 0.375, 0.875, 0.1402], ["P", 0.625, 0.125, 0.1402], ["P", 0.875, 0.375, 0.1402], ["P", 0.625, 0.625, 0.1402], ["P", 0.875, 0.875, 0.1402], ["Ga", 0.9992, 0.0028, 0.0926], ["Ga", 0.2583, 0.2432, 0.0909], ["Ga", 0.0041, 0.4958, 0.0966], ["Ga", 0.2538, 0.7496, 0.0946], ["Ga", 0.5035, 0.9983, 0.0922], ["Ga", 0.7491, 0.2488, 0.0908], ["Ga", 0.5062, 0.4948, 0.0933], ["Ga", 0.7538, 0.7445, 0.0944], ["P", 0.1252, 0.3753, 0.0494], ["P", 0.3903, 0.1221, 0.0415], ["P", 0.1345, 0.8812, 0.0492], ["P", 0.3826, 0.6236, 0.0489], ["P", 0.6347, 0.3833, 0.043], ["P", 0.8705, 0.1181, 0.0416], ["P", 0.6336, 0.8677, 0.0462], ["P", 0.8842, 0.6195, 0.0505], ["Ga", 0.9894, 0.2678, 0.0025], ["Ga", 0.2736, 0.9792, 0.9989], ["Ga", 0.0162, 0.7427, 0.0093], ["Ga", 0.2321, 0.5223, 0.0082], ["Ga", 0.5236, 0.2504, 0.9943], ["Ga", 0.7778, 0.9541, 0.9957], ["Ga", 0.497, 0.7559, 0.0019], ["Ga", 0.7772, 0.5044, 0.9967], ["O", 0.7439, 0.2321, 0.5282], ["O", 0.4591, 0.032, 0.6151], ["O", 0.6078, 0.6044, 0.5033], ["O", 0.0775, 0.1191, 0.8525], ["O", 0.499, 0.2236, 0.5808], ["B", 0.0704, 0.3868, 0.6314], ["O", 0.2231, 0.9967, 0.6785], ["O", 0.9244, 0.1296, 0.772], ["O", 0.7011, 0.4254, 0.8829], ["O", 0.3167, 0.9358, 0.8511], ["O", 0.8766, 0.9335, 0.7978], ["B", 0.1476, 0.4183, 0.8449], ["O", 0.8984, 0.9133, 0.4971], ["O", 0.5198, 0.7224, 0.9408], ["B", 0.0449, 0.6959, 0.7187], ["O", 0.1416, 0.3806, 0.6719], ["Hf", 0.3391, 0.8938, 0.5677], ["Hf", 0.1358, 0.5794, 0.9097], ["Hf", 0.1456, 0.6545, 0.5594], ["O", 0.9046, 0.8441, 0.9768], ["B", 0.5824, 0.7865, 0.7734], ["O", 0.8046, 0.5762, 0.5896], ["O", 0.2229, 0.978, 0.938], ["O", 0.3385, 0.2225, 0.632], ["O", 0.2313, 0.5177, 0.8449], ["O", 0.0758, 0.4171, 0.8829], ["O", 0.2155, 0.2254, 0.7338], ["O", 0.0859, 0.275, 0.6092], ["Hf", 0.6028, 0.5953, 0.9002], ["Hf", 0.6387, 0.6365, 0.58], ["O", 0.2024, 0.0186, 0.5885], ["O", 0.1367, 0.3405, 0.8079], ["Hf", 0.095, 0.1519, 0.5519], ["Hf", 0.5285, 0.8687, 0.6498], ["O", 0.8129, 0.2449, 0.8473], ["O", 0.1278, 0.0735, 0.4928], ["Hf", 0.7788, 0.2781, 0.9185], ["O", 0.5198, 0.4419, 0.809], ["O", 0.7442, 0.7117, 0.861], ["B", 0.905, 0.4898, 0.5819], ["O", 0.9584, 0.2511, 0.5216], ["O", 0.8936, 0.8688, 0.6412], ["O", 0.5086, 0.6879, 0.7705], ["Hf", 0.8804, 0.071, 0.847], ["Hf", 0.1922, 0.1363, 0.7957], ["O", 0.7223, 0.7785, 0.5391], ["O", 0.87, 0.3686, 0.9699], ["O", 0.2803, 0.495, 0.9464], ["O", 0.891, 0.1261, 0.9176], ["O", 0.6755, 0.9509, 0.6753], ["Hf", 0.2696, 0.8867, 0.732], ["Hf", 0.4416, 0.3029, 0.7745], ["B", 0.8923, 0.2467, 0.7524], ["Hf", 0.6961, 0.3675, 0.8169], ["O", 0.1088, 0.792, 0.6982], ["Hf", 0.3804, 0.5992, 0.8046], ["O", 0.4032, 0.3979, 0.4992], ["O", 0.3877, 0.3227, 0.9697], ["O", 0.7927, 0.5127, 0.7964], ["B", 0.3894, 0.4252, 0.944], ["O", 0.564, 0.2797, 0.7219], ["O", 0.5699, 0.1988, 0.81], ["B", 0.429, 0.1564, 0.6126], ["O", 0.9696, 0.6478, 0.9154], ["O", 0.4622, 0.9875, 0.5238], ["O", 0.1353, 0.6268, 0.4892], ["B", 0.6831, 0.2483, 0.7144], ["O", 0.0978, 0.1951, 0.9647], ["O", 0.0052, 0.7135, 0.8224], ["O", 0.125, 0.6343, 0.9806], ["B", 0.8878, 0.0048, 0.7603], ["Hf", 0.7826, 0.8015, 0.6917], ["Hf", 0.6066, 0.0979, 0.5495], ["O", 0.9186, 0.7091, 0.7279], ["O", 0.6208, 0.1034, 0.4801], ["Hf", 0.1417, 0.4163, 0.741], ["O", 0.7648, 0.2724, 0.7524], ["Hf", 0.8609, 0.7826, 0.9108], ["O", 0.7035, 0.7687, 0.756], ["O", 0.2611, 0.7448, 0.7864], ["O", 0.9861, 0.5321, 0.5418], ["Hf", 0.4685, 0.0337, 0.8226], ["O", 0.2504, 0.2577, 0.5366], ["O", 0.9981, 0.4833, 0.6205], ["O", 0.7292, 0.0136, 0.5876], ["O", 0.7114, 0.0136, 0.8634], ["O", 0.2728, 0.7816, 0.5209], ["O", 0.4852, 0.7912, 0.5893], ["O", 0.8465, 0.3717, 0.5759], ["O", 0.0185, 0.7854, 0.5762], ["Hf", 0.868, 0.8823, 0.5608], ["O", 0.3434, 0.2002, 0.8233], ["Hf", 0.176, 0.1793, 0.6671], ["O", 0.4156, 0.8297, 0.6977], ["Hf", 0.0932, 0.905, 0.6325], ["O", 0.4875, 0.4681, 0.9217], ["O", 0.9777, 0.9151, 0.8846], ["Hf", 0.8377, 0.6847, 0.7989], ["O", 0.4519, 0.6787, 0.8623], ["O", 0.2277, 0.786, 0.6089], ["O", 0.6563, 0.7238, 0.6479], ["O", 0.7309, 0.6094, 0.9508], ["O", 0.3236, 0.4518, 0.759], ["B", 0.6472, 0.9666, 0.8989], ["Hf", 0.1453, 0.8277, 0.8313], ["O", 0.0971, 0.5892, 0.7321], ["Hf", 0.836, 0.0579, 0.6504], ["O", 0.7382, 0.1981, 0.6769], ["Hf", 0.0774, 0.0712, 0.9186], ["O", 0.0139, 0.0927, 0.6665], ["O", 0.9739, 0.3265, 0.7395], ["O", 0.8624, 0.9722, 0.7177], ["O", 0.3526, 0.0307, 0.7657], ["O", 0.2145, 0.742, 0.89], ["O", 0.712, 0.9173, 0.9357], ["O", 0.5183, 0.4982, 0.5832], ["O", 0.5215, 0.9604, 0.8923], ["O", 0.6405, 0.2083, 0.9509], ["B", 0.8549, 0.2874, 0.5433], ["O", 0.1341, 0.9584, 0.7813], ["Hf", 0.3766, 0.3926, 0.5689], ["Hf", 0.38, 0.8286, 0.9062], ["O", 0.3784, 0.8588, 0.9779], ["O", 0.554, 0.8967, 0.792], ["O", 0.2501, 0.515, 0.5791], ["O", 0.9638, 0.0354, 0.5859]]}, "structure_after_r2scan": {"lattice_angstrom": [[10.9, 0.0, 0.0], [0.0, 10.9, 0.0], [0.0, 0.0, 29.162]], "sites_fractional": [["Ga", 0.0103, 0.0035, 0.4583], ["Ga", 0.236, 0.2342, 0.4727], ["Ga", 0.0068, 0.5159, 0.477], ["Ga", 0.2397, 0.7339, 0.4594], ["Ga", 0.4949, 0.0009, 0.4593], ["Ga", 0.734, 0.2201, 0.4637], ["Ga", 0.5121, 0.504, 0.4673], ["Ga", 0.7138, 0.7255, 0.4755], ["P", 0.1191, 0.3747, 0.4274], ["P", 0.3662, 0.1301, 0.42], ["P", 0.1279, 0.8705, 0.4156], ["P", 0.3816, 0.6204, 0.4191], ["P", 0.6303, 0.3724, 0.4214], ["P", 0.8759, 0.1247, 0.417], ["P", 0.6205, 0.8626, 0.4216], ["P", 0.8672, 0.6252, 0.428], ["Ga", 0.0022, 0.2552, 0.3745], ["Ga", 0.2502, 0.0008, 0.372], ["Ga", 0.993, 0.744, 0.3749], ["Ga", 0.2461, 0.4949, 0.3762], ["Ga", 0.5002, 0.2515, 0.3743], ["Ga", 0.747, 0.9949, 0.3743], ["Ga", 0.4981, 0.7472, 0.3722], ["Ga", 0.7532, 0.5004, 0.3755], ["P", 0.125, 0.125, 0.3271], ["P", 0.375, 0.375, 0.3271], ["P", 0.125, 0.625, 0.3271], ["P", 0.375, 0.875, 0.3271], ["P", 0.625, 0.125, 0.3271], ["P", 0.875, 0.375, 0.3271], ["P", 0.625, 0.625, 0.3271], ["P", 0.875, 0.875, 0.3271], ["Ga", 0.0, 0.0, 0.2803], ["Ga", 0.25, 0.25, 0.2803], ["Ga", 0.0, 0.5, 0.2803], ["Ga", 0.25, 0.75, 0.2803], ["Ga", 0.5, 0.0, 0.2803], ["Ga", 0.75, 0.25, 0.2803], ["Ga", 0.5, 0.5, 0.2803], ["Ga", 0.75, 0.75, 0.2803], ["P", 0.125, 0.375, 0.2336], ["P", 0.375, 0.125, 0.2336], ["P", 0.125, 0.875, 0.2336], ["P", 0.375, 0.625, 0.2336], ["P", 0.625, 0.375, 0.2336], ["P", 0.875, 0.125, 0.2336], ["P", 0.625, 0.875, 0.2336], ["P", 0.875, 0.625, 0.2336], ["Ga", 0.0, 0.25, 0.1869], ["Ga", 0.25, 0.0, 0.1869], ["Ga", 0.0, 0.75, 0.1869], ["Ga", 0.25, 0.5, 0.1869], ["Ga", 0.5, 0.25, 0.1869], ["Ga", 0.75, 0.0, 0.1869], ["Ga", 0.5, 0.75, 0.1869], ["Ga", 0.75, 0.5, 0.1869], ["P", 0.125, 0.125, 0.1402], ["P", 0.375, 0.375, 0.1402], ["P", 0.125, 0.625, 0.1402], ["P", 0.375, 0.875, 0.1402], ["P", 0.625, 0.125, 0.1402], ["P", 0.875, 0.375, 0.1402], ["P", 0.625, 0.625, 0.1402], ["P", 0.875, 0.875, 0.1402], ["Ga", 0.9939, 0.007, 0.093], ["Ga", 0.2539, 0.2488, 0.0913], ["Ga", 0.0024, 0.4969, 0.096], ["Ga", 0.2522, 0.7519, 0.0944], ["Ga", 0.5008, 0.9996, 0.0918], ["Ga", 0.745, 0.2529, 0.091], ["Ga", 0.5027, 0.4986, 0.0926], ["Ga", 0.7505, 0.7476, 0.0941], ["P", 0.1206, 0.3774, 0.0469], ["P", 0.387, 0.1311, 0.043], ["P", 0.1291, 0.8851, 0.0503], ["P", 0.3793, 0.6281, 0.0471], ["P", 0.6321, 0.3888, 0.0422], ["P", 0.864, 0.1234, 0.042], ["P", 0.6277, 0.8675, 0.0453], ["P", 0.8819, 0.6229, 0.0506], ["Ga", 0.9798, 0.2709, 0.0003], ["Ga", 0.2608, 0.9958, 0.0024], ["Ga", 0.0123, 0.7478, 0.0092], ["Ga", 0.2259, 0.5288, 0.0071], ["Ga", 0.5177, 0.2575, 0.9937], ["Ga", 0.7695, 0.962, 0.9963], ["Ga", 0.4888, 0.7621, 0.9979], ["Ga", 0.7734, 0.5132, 0.9956], ["O", 0.7381, 0.2333, 0.5294], ["O", 0.4573, 0.0299, 0.6122], ["O", 0.6118, 0.6054, 0.5018], ["O", 0.0655, 0.1117, 0.8517], ["O", 0.4901, 0.2248, 0.5809], ["B", 0.0673, 0.3855, 0.6317], ["O", 0.2268, 0.9925, 0.6759], ["O", 0.8993, 0.1264, 0.7716], ["O", 0.6856, 0.4356, 0.8797], ["O", 0.3018, 0.9514, 0.85], ["O", 0.8644, 0.9289, 0.7975], ["B", 0.1463, 0.422, 0.8432], ["O", 0.9118, 0.923, 0.4976], ["O", 0.4925, 0.7383, 0.9341], ["B", 0.047, 0.6925, 0.718], ["O", 0.1355, 0.3761, 0.6725], ["Hf", 0.3377, 0.8908, 0.5666], ["Hf", 0.1389, 0.5872, 0.9075], ["Hf", 0.146, 0.6528, 0.5576], ["O", 0.8978, 0.8522, 0.9792], ["B", 0.5784, 0.7751, 0.7698], ["O", 0.8081, 0.5824, 0.5885], ["O", 0.2127, 0.9796, 0.9394], ["O", 0.3338, 0.2101, 0.6353], ["O", 0.224, 0.5248, 0.8386], ["O", 0.0804, 0.423, 0.8829], ["O", 0.2115, 0.2153, 0.7353], ["O", 0.0824, 0.2731, 0.6092], ["Hf", 0.5929, 0.6008, 0.9006], ["Hf", 0.6388, 0.637, 0.5774], ["O", 0.1932, 0.013, 0.5849], ["O", 0.1342, 0.3364, 0.8086], ["Hf", 0.0878, 0.1552, 0.5538], ["Hf", 0.5356, 0.8692, 0.6455], ["O", 0.7974, 0.2508, 0.8448], ["O", 0.1276, 0.0974, 0.4882], ["Hf", 0.7652, 0.2879, 0.9161], ["O", 0.5229, 0.4215, 0.7961], ["O", 0.7421, 0.72, 0.8608], ["B", 0.9039, 0.4929, 0.5812], ["O", 0.9529, 0.254, 0.5216], ["O", 0.8956, 0.8657, 0.6389], ["O", 0.5108, 0.674, 0.7619], ["Hf", 0.8627, 0.0732, 0.846], ["Hf", 0.1941, 0.129, 0.799], ["O", 0.7267, 0.7813, 0.5357], ["O", 0.8608, 0.3758, 0.9675], ["O", 0.2829, 0.5045, 0.9455], ["O", 0.8793, 0.1411, 0.9151], ["O", 0.6799, 0.9488, 0.6735], ["Hf", 0.2798, 0.8879, 0.7284], ["Hf", 0.4397, 0.2785, 0.7657], ["B", 0.8807, 0.2441, 0.7506], ["Hf", 0.6991, 0.3853, 0.8125], ["O", 0.1127, 0.7856, 0.6962], ["Hf", 0.3871, 0.5782, 0.7956], ["O", 0.4108, 0.4054, 0.4995], ["O", 0.3779, 0.3231, 0.9689], ["O", 0.7964, 0.5285, 0.7961], ["B", 0.3912, 0.434, 0.9491], ["O", 0.5597, 0.2651, 0.7122], ["O", 0.5675, 0.1769, 0.7996], ["B", 0.4233, 0.1539, 0.6122], ["O", 0.9751, 0.6615, 0.9121], ["O", 0.457, 0.9885, 0.5221], ["O", 0.1341, 0.6251, 0.4874], ["B", 0.6814, 0.2464, 0.7093], ["O", 0.0832, 0.1801, 0.9662], ["O", 0.0115, 0.7215, 0.8192], ["O", 0.1208, 0.6411, 0.9791], ["B", 0.8764, 0.0001, 0.7594], ["Hf", 0.7848, 0.7963, 0.6894], ["Hf", 0.6003, 0.0981, 0.5495], ["O", 0.9214, 0.7094, 0.7268], ["O", 0.6202, 0.102, 0.4801], ["Hf", 0.1371, 0.4105, 0.7414], ["O", 0.7562, 0.2831, 0.7483], ["Hf", 0.8447, 0.777, 0.9155], ["O", 0.7015, 0.7694, 0.7532], ["O", 0.2756, 0.741, 0.7807], ["O", 0.9863, 0.5318, 0.541], ["Hf", 0.4747, 0.0288, 0.8206], ["O", 0.2462, 0.2571, 0.5357], ["O", 0.9971, 0.4825, 0.6202], ["O", 0.72, 0.0064, 0.5863], ["O", 0.6916, 0.0194, 0.8627], ["O", 0.2703, 0.7814, 0.5196], ["O", 0.4882, 0.7901, 0.5856], ["O", 0.8417, 0.3765, 0.5755], ["O", 0.0223, 0.7889, 0.5746], ["Hf", 0.869, 0.8832, 0.5592], ["O", 0.3469, 0.1965, 0.8223], ["Hf", 0.1725, 0.1742, 0.6684], ["O", 0.4251, 0.833, 0.6945], ["Hf", 0.0943, 0.8966, 0.6325], ["O", 0.502, 0.4824, 0.9396], ["O", 0.9432, 0.925, 0.8886], ["Hf", 0.8394, 0.704, 0.7996], ["O", 0.47, 0.6191, 0.8527], ["O", 0.2314, 0.7822, 0.6083], ["O", 0.6588, 0.7237, 0.6452], ["O", 0.7326, 0.6315, 0.9515], ["O", 0.3212, 0.4341, 0.7535], ["B", 0.6329, 0.9763, 0.9005], ["Hf", 0.1642, 0.8181, 0.8246], ["O", 0.0974, 0.5852, 0.7323], ["Hf", 0.8362, 0.0534, 0.6478], ["O", 0.748, 0.1968, 0.6745], ["Hf", 0.056, 0.0623, 0.9175], ["O", 0.0168, 0.08, 0.6645], ["O", 0.9707, 0.3164, 0.7395], ["O", 0.8644, 0.9655, 0.7163], ["O", 0.3596, 0.03, 0.763], ["O", 0.2261, 0.7461, 0.8876], ["O", 0.6975, 0.9273, 0.937], ["O", 0.5218, 0.5006, 0.5825], ["O", 0.5061, 0.9755, 0.8945], ["O", 0.6309, 0.214, 0.9492], ["B", 0.8492, 0.29, 0.5436], ["O", 0.1388, 0.9538, 0.7782], ["Hf", 0.3801, 0.3957, 0.5642], ["Hf", 0.3545, 0.8674, 0.9125], ["O", 0.3764, 0.8827, 0.9829], ["O", 0.5433, 0.8764, 0.7935], ["O", 0.2504, 0.5158, 0.5768], ["O", 0.9497, 0.0455, 0.5841]]}, "definitions": "The barrier for holes is the channel's valence edge less the insulator's, and that for electrons is the insulator's conduction edge less the channel's. By our own rule, the glass's valence edge passes over one filled level for every 20 anions, which in oxides usually puts it 0.2 to 0.7 eV under the highest, and with nitrogen can put it further. Its conduction edge passes over up to as many empty levels that are spread over fewer than ten atoms.", "run_times": ["r²SCAN and HSE06 on the channel's crystal in our DFT code (8 atoms): 15 s on 16 vCPUs (AMD EPYC).", "melt, quench and vibrations of the glass with PET-MAD, 6 runs (114 atoms): 2,538 to 2,713 s each on 4 vCPUs (AMD EPYC).", "r²SCAN relaxation of the glass in our DFT code, 6 runs (114 atoms): 170 to 969 s each on 16 vCPUs (AMD EPYC, Intel Xeon).", "levels of the glass in our DFT code, once with HSE06 and twice with dielectric-dependent PBE0, 6 runs (114 atoms): 505 to 909 s each on 16 vCPUs (AMD EPYC, Intel Xeon).", "melt and quench of the insulator on the channel with PET-MAD, 10 runs (214 atoms): 488 to 1,560 s each on 16 vCPUs (AMD EPYC, Intel Xeon).", "r²SCAN relaxation of the stack in our DFT code, 10 runs (214 atoms): 179 to 693 s each on 16 vCPUs (AMD EPYC, Intel Xeon)."]}